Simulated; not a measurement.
{"formula": "Ba3Sn2", "space_group": "P4_32_12", "property": "point defect", "of": {"defect": "Sn vacancy"}, "method": {"name": "DD-RSH-CAM supercell at one k-point, with the atoms held where r²SCAN left them after a search in PBEsol, and corrected for its size", "program": "VASP 6.6.1, with our DFT code for the band gap and the permittivities, and pydefect 0.10.1 for the correction"}, "notes": ["Charges from +2 to −2 were calculated, in a supercell of 80 atoms whose images lie 13.4 Å apart. There, at one mean-value k-point, away from Γ, VASP relaxed eight defect structures with PBEsol, and then, with r²SCAN, the best at each charge that the defect held. A relaxation stops, often at its first step in the second functional, once it is predicted to gain under 4 meV more in the first or 8 meV in the second, and that gain is counted. One that runs out of steps may have up to 50 meV left. The size correction (after Kumagai and Oba) uses a static permittivity of 27 to 28 by axis."], "caution": "Some of these results are doubtful; see the notes after them.", "structure": {"cell": {"a": 6.68, "c": 18.021}, "sites": [["Ba", "4a", 0.1765, 0.1765, 0], ["Ba", "8b", 0.0834, 0.3411, 0.386], ["Sn", "8b", 0.0851, 0.1723, 0.7974]], "relaxed_in": "r²SCAN", "starting_structure": "a calculated one from the Materials Project"}, "values": {"host_band_gap_eV": 0.67, "stable_charges": [2, 1, 0], "further_charges_may_be_stable": true, "transition_levels": [{"charges": "+2/+1", "above_valence_band_eV": null, "below_conduction_band_eV": null}, {"charges": "+1/0", "above_valence_band_eV": null, "below_conduction_band_eV": null}]}, "ground_state": {"method": "r²SCAN", "program": "our DFT code", "energy_above_hull_meV_per_atom": 0, "magnetic_order": "none"}, "notes_on_the_results": {"notes": ["VASP then ran DD-RSH-CAM on two of the defect's structures and on the perfect cell, with the atoms held. Those are the states that were stable in r²SCAN or might become so, and the hybrid hasn't tested any other charge. The valence-band top is the perfect cell's highest level, moved by r²SCAN's step from its k-point to the true top, and the gap of 0.7 eV is DD-RSH-CAM's by our DFT code. These values leave out spin–orbit coupling, which narrows the ground state's gap by 0.03 eV. DD-RSH-CAM's share of exact exchange falls from 100% at short range to 5% at long range, which is the inverse of the crystal's electronic permittivity, and is half way between at 0.4 Å.", "A carrier is widely spread in the hybrid. In so small a cell its exchange with itself and the size correction then make its level too deep, so that isn't settled.", "As the Fermi level rises through the gap, the defect's charge goes from +2 to +1, then 0. (+2/+1) isn't settled, and came out 0.34 eV above the valence-band top and 0.33 eV below the conduction-band bottom. (+1/0) isn't settled: at a charge of 0, a further electron may well be held like the one before it, but this method can't show by how much. It isn't known whether the defect can turn negative.", "Counting from the valence-band top, the study from r²SCAN's energies, in HSE06's gap of 0.8 eV, has (+2/+1) shallow, about 0.071 eV from the conduction-band bottom by a hydrogen-like model; (+1/0) shallow, about 0.018 eV from the conduction-band bottom by a hydrogen-like model.", "At a charge of +1, with one unpaired electron and 36% of the atoms' spin on four Ba and one Sn, its nearest Sn (at first 2.97 Å away) moves about 0.2 Å inwards, and its 2 nearest Ba (at first 3.55 Å away) move by under 0.05 Å on average. At a charge of +2, its nearest Sn (at first 2.97 Å away) moves about 0.3 Å inwards, and its 2 nearest Ba (at first 3.55 Å away) move by under 0.05 Å on average.", "At a charge of +1 a carrier has a wide orbital, which in so small a cell gains up to 0.07 eV too much by exchange with itself, so it may be bound that much less.", "The remaining notes are on the crystal's structure and ground state.", "At its size, the gap in r²SCAN is typically 20 to 40% too narrow, by our tests, and can be under half the real one."], "on_the_method": {"known_error": "This sort of defect wasn't checked systematically, but donors' levels deeper than 0.1 eV were 0.4 eV from measured ones on average, and anion vacancies' 0.2 eV."}}, "run_times": {"this_property": ["Our DFT code, r²SCAN DFPT permittivity and Born charges with their ground state (20 atoms, 50 k-points, further k-points of its own for the field's response): 5.7 min on 16 vCPUs (AMD EPYC).", "Our DFT code, RPA@r²SCAN dielectric matrix at one q-point with its ground state (20 atoms, 2 k-points, 3,355 empty bands, 100 eV screening cutoff): 5.1 min on 16 vCPUs (AMD EPYC).", "Our DFT code, DD-RSH-CAM single point (20 atoms, 16 k-points): 2.7 min on 32 vCPUs (AMD EPYC).", "Our DFT code, DD-RSH-CAM's screened stand-in single point with band energies (20 atoms, 16 k-points, bands at 4 k-points): 5.2 min on 32 vCPUs (AMD EPYC).", "Our DFT code, r²SCAN single point (20 atoms, 16 k-points): 16 s on 4 vCPUs (Intel Xeon 6975P-C).", "Our DFT code, r²SCAN single point (20 atoms, 50 k-points): 36 s on 4 vCPUs (Intel Xeon 6975P-C).", "Our DFT code, HSE06 single point with band energies (20 atoms, 16 k-points, bands at 4 k-points): 4.9 min on 32 vCPUs (AMD EPYC).", "Our DFT code, r²SCAN single point with band energies (20 atoms, 36 k-points, bands at 4 k-points): 48 s on 4 vCPUs (Intel Xeon 6975P-C).", "Our DFT code, r²SCAN DFPT Γ-point phonons, permittivity and Born charges with their ground state (20 atoms, 50 k-points, further k-points of its own for the field's response): 5.9 min on 16 vCPUs (AMD EPYC).", "pydefect, finite-size charge corrections, 9 runs: 2 to 3 s each on 4 vCPUs, summing to 20 s.", "Its runs, timed or not, include those on the perfect crystal, and the semilocal search for the defect's structures."]}}